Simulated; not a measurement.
{"material": "amorphous SiO₂/largely crystalline HfO₂ with an oxide layer of 75% Tb and 25% P", "family": "dipole layers between amorphous silica and largely crystalline hafnia", "design": {"dopant": "Tb", "codopant": "P", "share": 25}, "added_cations_1e14_per_cm2": {"P": 1.81, "Tb": 5.44}, "method": "Learned potentials made this structure. NEP89 quenched the two films, and PET-MAD relaxed them, and then, with every mass set to 25 u, melted the middle of the stack at 5000 K, held it at 3200 K for 4.5 ps, cooled it to 1400 K in 9 ps and then to 100 K, and relaxed it. r²SCAN in our DFT code at 500 eV (PAW, Γ point, dipole correction) then relaxed it for up to 12 steps, towards 0.12 eV/Å. Atoms tagged 0 stayed where the potentials put them, and those tagged 2 moved as one body. The undoped stacks' and crystalline oxides' values were calculated beforehand in our DFT code, with the same PAW files. A threshold shift is the vacuum step of a blank, which is the same stack with a layer of HfO₂, less this stack's. The learned potential is poor for open 4f shells, so it melted Y in place of Tb, and only the DFT relaxation tells the two apart. There Tb is trivalent, with its 4f electrons held in the core, so their levels are left out of the gap. In trials with P alone, no chain of bonds joined the silica to the hafnia in 3 of 16 cells. The shift of such a cell is that of two separate faces with the oxide between them, and not of a bonded gate stack.", "check_against_measurements": "This method missed its check: for six elements, differences between mean shifts were 0.32 V off, where 0.25 was allowed and predicting no change gives 0.44. That supports a large change's direction, and not its size. The other quantities are unchecked. No measured shift was compared for P. No measured shift was compared for Tb.", "limits": "There is no silicon channel, gate metal or fixed charge, and the layer was put at the interface by hand. The potentials have no explicit long-range electrostatics. PET-MAD's energies favour large dipoles more than r²SCAN's do, so it probably exaggerates differences between layers. The slab's free faces can set its gap. The melt's height is fixed by an assumed volume for each oxide, which the added thickness mostly repeats.", "note": "This is one small glass. Its step scatters from glass to glass by 0.6 to 1.2 V, depending on the layer, so only the mean of many is a prediction. A state's shares are as our DFT code divides it among the atoms, and another division would give other shares.", "caution": "Some of these results are doubtful; see the notes after them.", "zero_of_the_shifts": "The blank only adds HfO₂ to HfO₂, which should shift nothing, yet its vacuum step lies 0.26 ± 0.05 V from that of the stack with no layer, for an unknown cause. So the zero of these shifts is unsure by about that much, and those from the blank were mostly more negative than the measured ones.", "threshold_shift_of_all_cells_V": {"mean": -0.314, "standard_error": 0.079, "cells": 126, "mean_from_the_stack_with_no_layer": -0.048}, "r2SCAN": {"vacuum_step_hafnia_less_silica_eV": -3.087, "slab_gap_eV": 2.965, "highest_filled_state_shares": {"O": 0.96, "Si": 0.03, "Hf": 0.0, "P": 0.0, "Tb": 0.01}, "lowest_empty_state_shares": {"O": 0.37, "Si": 0.0, "Hf": 0.63, "P": 0.0, "Tb": 0.0}, "threshold_shift_V": 1.479, "largest_force_left_eV_per_angstrom": 0.116, "dopants": {"P": {"effective_coordination_number": 3.83, "oxygen_bond_angstrom": 1.542, "share_of_its_oxygens_on_Si": 0.0, "share_of_its_oxygens_on_Hf": 0.62}, "Tb": {"effective_coordination_number": 4.49, "oxygen_bond_angstrom": 2.233, "share_of_its_oxygens_on_Si": 0.58, "share_of_its_oxygens_on_Hf": 0.33}}, "Si_O_Si_bridges": 39, "oxygens_on_one_Si": 18, "O_O_bonds": 0}, "structure_from_the_learned_potentials": {"cell_angstrom": [10.5, 10.5, 29.0], "elements": "O O O Si O Si O Si O O O Si Si O Si O Si O O Si O O O Si Si O O O Si Si O Si O Si O Si O Si O Si O O Si O Si O O O O Si O O O O O O O O O O Si O Si O Si O O O O O Si O Hf Hf O Hf O O O O O O Hf O Hf Hf O Hf O Hf O O O O O Hf Hf Hf O O Hf O Hf O O O O Hf Hf O O O Hf O O O Hf O O Hf O O O Hf O O O O O O Hf O Hf O O O Hf O O Hf O O Hf O O P O O O P O O Tb O O O Tb Tb O O Tb O O Tb Tb O", "tags": "1110100110100011111010010000001110010101011001001011010100111100100011102221121221221211112211121112121211212121221211222122212121112122121212211111111111111111111111", "positions_angstrom": [[2.65, 5.764, 9.741], [0.584, 2.005, 13.726], [4.712, 0.284, 9.641], [3.048, 6.274, 8.266], [5.184, 6.2, 10.176], [3.704, 4.766, 5.801], [3.866, 1.414, 7.311], [0.965, 1.428, 12.236], [0.141, 10.437, 12.227], [5.513, 8.206, 5.186], [6.436, 4.412, 17.658], [8.765, 9.824, 6.119], [5.03, 0.634, 8.128], [2.208, 0.648, 5.362], [1.633, 7.347, 12.59], [7.639, 1.376, 13.157], [5.632, 7.191, 8.876], [8.492, 8.934, 11.574], [8.917, 1.806, 9.482], [8.962, 6.721, 6.31], [4.854, 5.301, 19.79], [8.94, 5.704, 7.59], [10.147, 10.12, 5.274], [4.109, 5.785, 16.258], [7.987, 1.631, 8.105], [7.657, 6.452, 5.34], [0.04, 3.918, 8.747], [5.44, 9.821, 7.237], [5.764, 9.775, 5.63], [8.961, 4.293, 8.386], [1.414, 5.932, 13.369], [7.139, 8.017, 11.211], [0.96, 1.354, 8.84], [3.611, 1.467, 5.711], [2.461, 5.691, 5.198], [5.069, 4.349, 18.518], [8.666, 0.412, 7.309], [6.896, 2.804, 13.198], [1.766, 6.825, 7.445], [1.05, 10.22, 8.941], [6.324, 6.992, 7.384], [8.158, 4.619, 9.759], [3.73, 5.937, 10.959], [6.371, 1.542, 8.178], [6.106, 6.777, 5.778], [0.418, 2.442, 11.098], [8.414, 3.063, 7.456], [5.112, 5.533, 5.375], [10.19, 9.634, 9.688], [1.471, 6.856, 5.836], [6.694, 8.157, 9.636], [2.214, 9.688, 9.883], [4.819, 0.511, 5.034], [3.115, 7.082, 16.137], [8.879, 8.308, 6.715], [7.534, 6.486, 11.567], [3.632, 4.993, 7.422], [3.628, 3.132, 5.388], [0.447, 7.877, 11.609], [9.395, 4.728, 12.213], [10.073, 9.2, 11.234], [6.008, 8.774, 12.109], [1.202, 9.896, 5.781], [1.726, 8.403, 5.301], [8.055, 4.928, 11.37], [1.096, 9.805, 7.385], [4.09, 7.516, 8.464], [7.354, 10.024, 5.302], [3.736, 4.719, 11.948], [2.558, 1.134, 12.219], [10.469, 2.418, 9.53], [10.402, 6.494, 5.568], [4.228, 9.385, 23.532], [9.485, 9.38, 23.544], [5.375, 0.632, 23.966], [2.806, 9.463, 19.843], [8.924, 6.541, 18.019], [0.449, 2.38, 22.147], [9.45, 7.67, 20.181], [5.7, 5.884, 22.147], [5.371, 4.134, 23.961], [7.5, 2.006, 18.205], [4.224, 5.881, 23.531], [8.231, 2.38, 21.961], [5.125, 8.422, 17.045], [1.566, 0.632, 22.429], [0.31, 8.023, 16.569], [7.902, 9.142, 19.852], [5.874, 1.632, 16.326], [8.265, 5.874, 19.824], [0.452, 9.381, 22.148], [8.226, 5.883, 21.96], [1.79, 0.704, 20.393], [3.827, 8.048, 18.798], [1.685, 2.58, 18.198], [1.561, 7.63, 22.425], [1.191, 6.657, 15.308], [2.849, 2.293, 19.758], [9.89, 1.036, 19.228], [2.935, 0.636, 23.904], [7.413, 3.178, 16.474], [0.128, 7.626, 23.959], [0.194, 7.588, 18.586], [5.37, 7.632, 23.962], [4.353, 10.439, 16.921], [7.111, 0.593, 20.258], [8.189, 0.632, 23.922], [2.957, 5.981, 19.699], [4.225, 2.381, 23.534], [6.385, 9.4, 18.397], [2.974, 5.878, 21.942], [9.339, 3.471, 16.653], [1.562, 4.13, 22.426], [2.98, 9.392, 21.944], [9.032, 9.352, 14.619], [5.706, 9.384, 22.152], [8.494, 2.536, 19.868], [7.237, 4.108, 20.321], [2.931, 4.133, 23.9], [9.483, 2.377, 23.543], [0.446, 5.879, 22.143], [6.928, 7.466, 20.27], [8.186, 7.632, 23.917], [6.816, 4.132, 22.443], [0.128, 4.128, 23.961], [1.752, 7.643, 20.28], [2.978, 2.379, 21.943], [1.251, 5.893, 18.414], [2.932, 7.634, 23.894], [2.168, 4.174, 20.285], [5.783, 0.86, 18.475], [4.146, 4.807, 15.043], [9.48, 5.878, 23.542], [4.168, 0.461, 19.622], [8.185, 4.131, 23.917], [8.235, 9.389, 21.961], [0.516, 4.049, 17.683], [0.132, 0.629, 23.964], [6.587, 8.712, 15.737], [6.82, 0.633, 22.446], [4.736, 2.775, 18.871], [5.705, 2.382, 22.153], [6.815, 7.633, 22.444], [1.16, 4.695, 15.888], [3.096, 7.35, 11.777], [10.31, 0.031, 18.156], [3.416, 1.787, 15.435], [9.668, 6.227, 14.963], [1.574, 8.367, 13.919], [4.595, 0.897, 15.643], [1.023, 9.611, 18.629], [9.164, 9.424, 18.18], [0.392, 10.206, 14.653], [0.04, 0.54, 16.772], [6.999, 3.821, 11.938], [7.667, 3.583, 14.514], [3.765, 9.926, 11.242], [8.575, 7.71, 16.013], [5.362, 2.589, 13.548], [9.619, 4.142, 19.389], [7.056, 9.911, 13.745], [3.73, 4.93, 17.681], [4.991, 0.02, 14.482], [3.472, 3.374, 13.591], [9.936, 4.185, 14.151], [5.496, 6.526, 16.706]]}, "structure_after_r2SCAN": {"cell_angstrom": [10.5, 10.5, 29.0], "elements": "O O O Si O Si O Si O O O Si Si O Si O Si O O Si O O O Si Si O O O Si Si O Si O Si O Si O Si O Si O O Si O Si O O O O Si O O O O O O O O O O Si O Si O Si O O O O O Si O Hf Hf O Hf O O O O O O Hf O Hf Hf O Hf O Hf O O O O O Hf Hf Hf O O Hf O Hf O O O O Hf Hf O O O Hf O O O Hf O O Hf O O O Hf O O O O O O Hf O Hf O O O Hf O O Hf O O Hf O O P O O O P O O Tb O O O Tb Tb O O Tb O O Tb Tb O", "tags": "1110100110100011111010010000001110010101011001001011010100111100100011102221121221221211112211121112121211212121221211222122212121112122121212211111111111111111111111", "positions_angstrom": [[2.664, 5.732, 9.73], [0.59, 1.93, 13.665], [4.724, 0.277, 9.644], [3.048, 6.274, 8.266], [5.242, 6.168, 10.113], [3.704, 4.766, 5.801], [3.866, 1.414, 7.311], [0.972, 1.393, 12.164], [0.176, 10.399, 12.138], [5.513, 8.206, 5.186], [6.588, 4.38, 17.472], [8.765, 9.824, 6.119], [5.03, 0.634, 8.128], [2.208, 0.648, 5.362], [1.678, 7.314, 12.394], [7.724, 1.434, 12.9], [5.638, 7.194, 8.84], [8.501, 8.956, 11.518], [8.918, 1.812, 9.49], [8.962, 6.721, 6.31], [4.953, 5.206, 19.569], [8.94, 5.704, 7.59], [10.147, 10.12, 5.274], [4.253, 5.685, 15.992], [7.987, 1.631, 8.105], [7.657, 6.452, 5.34], [0.04, 3.918, 8.747], [5.44, 9.821, 7.237], [5.764, 9.775, 5.63], [8.961, 4.293, 8.386], [1.464, 5.878, 13.131], [7.146, 8.036, 11.128], [0.967, 1.364, 8.835], [3.611, 1.467, 5.711], [2.461, 5.691, 5.198], [5.198, 4.274, 18.292], [8.666, 0.412, 7.309], [6.863, 2.794, 12.992], [1.766, 6.825, 7.445], [1.056, 10.233, 8.92], [6.324, 6.992, 7.384], [8.089, 4.634, 9.696], [3.795, 5.915, 10.891], [6.371, 1.542, 8.178], [6.106, 6.777, 5.778], [0.429, 2.452, 11.083], [8.414, 3.063, 7.456], [5.112, 5.533, 5.375], [10.171, 9.642, 9.611], [1.471, 6.856, 5.836], [6.701, 8.182, 9.572], [2.186, 9.709, 9.911], [4.819, 0.511, 5.034], [3.241, 6.963, 15.854], [8.879, 8.308, 6.715], [7.546, 6.524, 11.521], [3.632, 4.993, 7.422], [3.628, 3.132, 5.388], [0.448, 7.846, 11.478], [9.35, 4.698, 12.077], [10.087, 9.184, 11.139], [6.015, 8.775, 12.023], [1.202, 9.896, 5.781], [1.726, 8.403, 5.301], [7.998, 4.959, 11.28], [1.096, 9.805, 7.385], [4.09, 7.516, 8.464], [7.354, 10.024, 5.302], [3.819, 4.712, 11.887], [2.568, 1.129, 12.189], [10.466, 2.423, 9.509], [10.402, 6.494, 5.568], [4.367, 9.289, 23.241], [9.624, 9.284, 23.253], [5.514, 0.536, 23.675], [2.923, 9.369, 19.55], [9.038, 6.46, 17.735], [0.587, 2.284, 21.857], [9.56, 7.57, 19.894], [5.839, 5.788, 21.856], [5.51, 4.039, 23.67], [7.603, 1.896, 17.924], [4.363, 5.785, 23.24], [8.37, 2.284, 21.67], [5.214, 8.331, 16.732], [1.705, 0.536, 22.139], [0.434, 7.972, 16.306], [8.002, 9.051, 19.559], [5.95, 1.54, 16.05], [8.365, 5.773, 19.52], [0.59, 9.286, 21.858], [8.365, 5.788, 21.67], [1.912, 0.616, 20.108], [3.928, 7.941, 18.521], [1.788, 2.493, 17.917], [1.699, 7.535, 22.135], [1.278, 6.552, 15.059], [2.957, 2.204, 19.458], [9.972, 0.903, 19.044], [3.073, 0.541, 23.614], [7.479, 3.113, 16.246], [0.267, 7.53, 23.668], [0.301, 7.49, 18.299], [5.509, 7.536, 23.672], [4.443, 10.345, 16.673], [7.209, 0.503, 19.981], [8.328, 0.536, 23.632], [3.067, 5.892, 19.395], [4.364, 2.285, 23.243], [6.489, 9.292, 18.125], [3.112, 5.782, 21.652], [9.413, 3.408, 16.361], [1.701, 4.034, 22.136], [3.118, 9.297, 21.653], [9.13, 9.356, 14.459], [5.845, 9.289, 21.862], [8.586, 2.435, 19.585], [7.343, 4.008, 20.052], [3.07, 4.037, 23.609], [9.621, 2.282, 23.253], [0.584, 5.783, 21.853], [7.044, 7.37, 19.989], [8.324, 7.537, 23.626], [6.955, 4.037, 22.152], [0.266, 4.033, 23.671], [1.869, 7.543, 19.998], [3.117, 2.284, 21.652], [1.346, 5.79, 18.11], [3.07, 7.538, 23.604], [2.272, 4.078, 20.006], [5.877, 0.746, 18.179], [4.308, 4.626, 14.856], [9.619, 5.782, 23.252], [4.273, 0.367, 19.334], [8.323, 4.035, 23.626], [8.373, 9.294, 21.67], [0.615, 3.946, 17.372], [0.271, 0.533, 23.673], [6.668, 8.705, 15.483], [6.959, 0.537, 22.156], [4.854, 2.693, 18.598], [5.844, 2.286, 21.862], [6.954, 7.537, 22.153], [1.286, 4.565, 15.596], [3.166, 7.35, 11.657], [10.408, -0.057, 17.938], [3.451, 1.676, 15.25], [9.777, 6.137, 14.766], [1.663, 8.299, 13.74], [4.654, 0.81, 15.385], [1.123, 9.52, 18.376], [9.268, 9.335, 17.9], [0.538, 10.145, 14.528], [0.143, 0.529, 16.593], [6.882, 3.914, 11.833], [7.618, 3.559, 14.321], [3.8, 9.907, 11.25], [8.648, 7.654, 15.747], [5.352, 2.413, 13.32], [9.706, 4.037, 19.086], [7.173, 9.951, 13.522], [3.872, 4.88, 17.448], [5.003, -0.083, 14.225], [3.453, 3.26, 13.4], [9.953, 4.05, 13.958], [5.642, 6.449, 16.398]]}, "notes_on_the_results": {"known_limit": "Where our DFT code holds a lanthanide's 4f shell in the core, it uses pslibrary's PAW files with an added f projector. That projector was set by agreement with VASP, so a repeat in VASP isn't wholly independent. "}, "run_times": ["melt and quench of 2 cells with the learned potential PET-MAD, 64 runs (166 atoms): 2,420 to 5,360 s each on 4 vCPUs (AMD EPYC, Intel Xeon).", "r²SCAN relaxation in our DFT code, 128 runs (166 atoms): 146 to 1,028 s each on 16 vCPUs (AMD EPYC, Intel Xeon).", "HSE06 single point in our DFT code, 4 runs (166 atoms): 544 to 955 s each on 16 vCPUs (AMD EPYC, Intel Xeon)."]}